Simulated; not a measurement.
{"material": "amorphous SiO₂/largely crystalline HfO₂ with an oxide layer of 75% Li and 25% V", "family": "dipole layers between amorphous silica and largely crystalline hafnia", "design": {"dopant": "V", "codopant": "Li", "share": 75}, "added_cations_1e14_per_cm2": {"Li": 5.44, "V": 1.81}, "method": "Learned potentials made this structure. NEP89 quenched the two films, and PET-MAD relaxed them, and then, with every mass set to 25 u, melted the middle of the stack at 5000 K, held it at 3200 K for 4.5 ps, cooled it to 1400 K in 9 ps and then to 100 K, and relaxed it. r²SCAN at 500 eV (PAW, Γ point, dipole correction) then relaxed it for up to 12 steps, towards 0.12 eV/Å. Atoms tagged 0 stayed where the potentials put them, and those tagged 2 moved as one body. The undoped stacks' and crystalline oxides' values were calculated beforehand in the DFT code, with the same PAW files. A threshold shift is the vacuum step of a blank, which is the same stack with a layer of HfO₂, less this stack's.", "check_against_measurements": "This method missed its check: for six elements, differences between mean shifts were 0.32 V off, where 0.25 was allowed and predicting no change gives 0.44. That supports a large change's direction, and not its size. The other quantities are unchecked. No measured shift was compared for Li. No measured shift was compared for V.", "limits": "There is no silicon channel, gate metal or fixed charge, and the layer was put at the interface by hand. The potentials have no explicit long-range electrostatics. PET-MAD's energies favour large dipoles more than r²SCAN's do, so it probably exaggerates differences between layers. The slab's free faces can set its gap. The melt's height is fixed by an assumed volume for each oxide, which the added thickness mostly repeats.", "note": "This is one small glass. Its step scatters from glass to glass by 0.6 to 1.2 V, depending on the layer, so only the mean of many is a prediction. A state's shares are as the DFT code divides it among the atoms, and another division would give other shares.", "zero_of_the_shifts": "The blank only adds HfO₂ to HfO₂, which should shift nothing, yet its vacuum step lies 0.26 ± 0.05 V from that of the stack with no layer, for an unknown cause. So the zero of these shifts is unsure by about that much, and those from the blank were mostly more negative than the measured ones.", "threshold_shift_of_all_cells_V": {"mean": -0.813, "standard_error": 0.087, "cells": 126, "mean_from_the_stack_with_no_layer": -0.547}, "r2SCAN": {"vacuum_step_hafnia_less_silica_eV": -0.629, "slab_gap_eV": 1.538, "highest_filled_state_shares": {"O": 0.93, "Si": 0.04, "Hf": 0.0, "Li": 0.02, "V": 0.0}, "lowest_empty_state_shares": {"O": 0.26, "Si": 0.0, "Hf": 0.03, "Li": 0.0, "V": 0.71}, "threshold_shift_V": -1.066, "largest_force_left_eV_per_angstrom": 0.2, "dopants": {"Li": {"effective_coordination_number": 2.68, "oxygen_bond_angstrom": 1.888, "share_of_its_oxygens_on_Si": 0.53, "share_of_its_oxygens_on_Hf": 0.6}, "V": {"effective_coordination_number": 4.34, "oxygen_bond_angstrom": 1.759, "share_of_its_oxygens_on_Si": 0.2, "share_of_its_oxygens_on_Hf": 0.8}}, "Si_O_Si_bridges": 43, "oxygens_on_one_Si": 10, "O_O_bonds": 0}, "structure_from_the_learned_potentials": {"cell_angstrom": [10.5, 10.5, 28.0], "elements": "O O O O O Si Si O O O O O O O Si O O Si O O O Si Si Si Si O O Si O O O Si O Si O O O O O O O Si O O O Si O Si O O Si Si O O Si O Si O O Si Si O O O Si O Si O O Si O Si O O O O Hf Hf O Hf Hf O O O O O O O O Hf O O Hf Hf O Hf O Hf Hf O O O Hf O Hf Hf O Hf O Hf O O O O Hf O Hf Hf O Hf O Hf O Hf O O O O O O O O O O O O O O O Hf Hf Hf O O Li O V Li O O V O O Li O O Li Li Li O", "tags": "0001000011000001111000010111010011111001001001101011111011010011100111102112122122111112222121222111112112221121221212221112111222121122212121121111111111111111", "positions_angstrom": [[8.595, 2.858, 5.266], [7.49, 2.323, 7.576], [4.572, 2.184, 7.86], [3.253, 7.162, 12.821], [8.938, 7.068, 8.517], [7.246, 3.088, 6.167], [4.482, 1.883, 6.271], [7.182, 4.684, 6.45], [7.505, 1.902, 13.439], [5.544, 9.818, 8.929], [0.291, 10.341, 7.93], [3.583, 8.041, 5.814], [9.866, 8.601, 6.224], [5.073, 6.066, 6.378], [10.054, 2.414, 5.868], [8.065, 4.096, 12.342], [10.407, 3.829, 11.34], [3.817, 3.0, 9.274], [2.27, 3.006, 10.201], [5.875, 2.416, 5.587], [7.478, 7.368, 6.416], [3.532, 6.531, 6.418], [8.811, 2.454, 8.498], [4.447, 7.462, 11.691], [6.568, 6.095, 6.953], [8.537, 3.59, 9.581], [3.504, 0.265, 10.35], [4.18, 1.258, 11.439], [2.935, 6.519, 7.939], [3.852, 4.629, 9.291], [10.207, 0.818, 5.53], [3.209, 9.513, 6.402], [1.937, 2.61, 15.481], [9.861, 7.72, 13.713], [2.102, 4.807, 12.429], [3.177, 1.832, 12.548], [8.928, 1.118, 9.364], [2.65, 5.409, 5.604], [6.499, 6.269, 8.574], [4.78, 2.499, 10.489], [4.184, 0.282, 6.026], [2.167, 3.931, 6.145], [1.333, 5.487, 10.046], [8.343, 9.506, 8.043], [10.048, 2.59, 7.478], [7.718, 6.76, 9.558], [5.238, 6.15, 11.353], [9.527, 10.202, 8.94], [5.461, 8.455, 12.608], [0.786, 3.398, 5.442], [1.459, 4.16, 11.068], [2.003, 6.241, 13.279], [9.737, 9.329, 10.281], [3.859, 8.237, 10.398], [8.894, 4.309, 10.993], [2.064, 4.099, 7.78], [4.086, 9.524, 9.38], [0.055, 7.783, 17.099], [1.741, 9.798, 5.806], [7.087, 3.473, 13.505], [8.673, 8.107, 7.248], [3.147, 9.31, 8.004], [8.449, 5.82, 10.646], [5.443, 0.68, 12.292], [8.442, 8.971, 11.238], [3.262, 2.797, 5.741], [2.335, 5.307, 8.85], [7.377, 8.108, 10.375], [7.848, 10.423, 11.614], [6.953, 0.527, 12.817], [8.804, 8.062, 12.519], [0.245, 10.005, 6.34], [3.929, 2.414, 22.667], [5.008, 2.352, 18.989], [1.975, 6.006, 14.9], [1.488, 2.413, 22.728], [8.626, 10.022, 15.884], [2.637, 4.163, 22.302], [9.137, 7.662, 20.714], [3.315, 1.584, 14.524], [0.048, 5.912, 21.204], [9.178, 9.418, 22.664], [6.16, 6.622, 14.328], [4.936, 5.858, 19.17], [4.662, 0.534, 17.184], [5.09, 9.339, 19.054], [10.036, 0.899, 16.154], [9.177, 2.417, 22.666], [6.736, 2.415, 22.721], [2.636, 0.663, 22.301], [6.417, 0.665, 20.903], [0.083, 4.318, 16.911], [7.883, 4.164, 22.295], [3.894, 4.185, 18.551], [1.487, 9.411, 22.726], [0.05, 2.414, 21.198], [9.14, 0.671, 20.71], [0.775, 2.278, 17.053], [3.468, 0.8, 18.691], [10.494, 9.24, 19.032], [2.592, 5.706, 18.028], [7.084, 0.608, 16.444], [2.636, 7.662, 22.304], [4.976, 4.112, 16.944], [1.147, 6.073, 16.719], [5.298, 5.915, 21.194], [6.412, 4.165, 20.904], [7.884, 7.664, 22.296], [8.187, 6.084, 17.588], [5.998, 2.309, 17.008], [3.889, 0.665, 20.716], [8.025, 9.158, 17.805], [6.736, 5.915, 22.719], [3.93, 9.417, 22.673], [9.14, 7.633, 18.583], [3.888, 7.669, 20.717], [3.904, 7.486, 18.558], [7.886, 0.665, 22.293], [1.165, 0.664, 20.912], [0.052, 9.412, 21.197], [10.286, 5.948, 19.088], [9.161, 4.175, 18.532], [1.708, 0.304, 17.451], [5.299, 2.414, 21.195], [5.088, 2.222, 15.193], [2.527, 2.57, 18.278], [10.341, 2.602, 18.915], [1.163, 4.165, 20.916], [1.489, 5.912, 22.734], [3.932, 5.915, 22.67], [2.561, 9.236, 19.139], [6.737, 9.416, 22.722], [7.648, 3.216, 17.764], [2.455, 8.037, 16.994], [9.134, 4.171, 20.711], [3.885, 4.169, 20.714], [9.178, 5.914, 22.675], [7.43, 8.228, 15.64], [1.165, 7.659, 20.915], [5.995, 9.389, 17.224], [5.298, 9.416, 21.198], [7.652, 6.083, 15.642], [4.984, 9.082, 15.226], [6.414, 7.666, 20.905], [4.768, 4.368, 11.512], [10.023, 9.096, 14.558], [1.376, 9.183, 17.923], [0.776, 10.477, 14.797], [0.667, 7.115, 12.958], [5.629, 3.963, 13.112], [6.123, 8.414, 14.232], [5.272, 7.549, 17.201], [9.315, 6.513, 14.678], [6.772, 0.304, 8.31], [7.435, 4.182, 14.944], [7.233, 9.96, 14.024], [3.11, 8.715, 15.197], [6.442, 5.734, 12.601], [5.023, 4.172, 14.966], [2.572, 10.355, 14.731]]}, "structure_after_r2SCAN": {"cell_angstrom": [10.5, 10.5, 28.0], "elements": "O O O O O Si Si O O O O O O O Si O O Si O O O Si Si Si Si O O Si O O O Si O Si O O O O O O O Si O O O Si O Si O O Si Si O O Si O Si O O Si Si O O O Si O Si O O Si O Si O O O O Hf Hf O Hf Hf O O O O O O O O Hf O O Hf Hf O Hf O Hf Hf O O O Hf O Hf Hf O Hf O Hf O O O O Hf O Hf Hf O Hf O Hf O Hf O O O O O O O O O O O O O O O Hf Hf Hf O O Li O V Li O O V O O Li O O Li Li Li O", "tags": "0001000011000001111000010111010011111001001001101011111011010011100111102112122122111112222121222111112112221121221212221112111222121122212121121111111111111111", "positions_angstrom": [[8.595, 2.858, 5.266], [7.49, 2.323, 7.576], [4.572, 2.184, 7.86], [3.2, 6.899, 12.809], [8.938, 7.068, 8.517], [7.246, 3.088, 6.167], [4.482, 1.883, 6.271], [7.182, 4.684, 6.45], [7.66, 1.715, 13.365], [5.579, 9.487, 8.877], [0.291, 10.341, 7.93], [3.583, 8.041, 5.814], [9.866, 8.601, 6.224], [5.073, 6.066, 6.378], [10.054, 2.414, 5.868], [8.049, 3.999, 12.324], [10.403, 3.696, 11.301], [3.796, 2.943, 9.259], [2.237, 2.81, 10.064], [5.875, 2.416, 5.587], [7.478, 7.368, 6.416], [3.532, 6.531, 6.418], [8.811, 2.454, 8.498], [4.381, 7.255, 11.66], [6.568, 6.095, 6.953], [8.519, 3.587, 9.562], [3.62, 0.107, 10.296], [4.28, 1.111, 11.367], [2.935, 6.519, 7.939], [3.805, 4.576, 9.329], [10.207, 0.818, 5.53], [3.209, 9.513, 6.402], [2.449, 2.075, 15.514], [9.876, 7.232, 13.664], [2.26, 4.469, 12.28], [3.264, 1.559, 12.518], [8.936, 1.116, 9.372], [2.65, 5.409, 5.604], [6.499, 6.269, 8.574], [4.762, 2.422, 10.461], [4.184, 0.282, 6.026], [2.167, 3.931, 6.145], [1.305, 5.362, 10.035], [8.343, 9.506, 8.043], [10.048, 2.59, 7.478], [7.73, 6.72, 9.559], [5.188, 5.946, 11.335], [9.527, 10.202, 8.94], [5.331, 8.303, 12.546], [0.786, 3.398, 5.442], [1.455, 3.96, 10.957], [2.061, 5.819, 13.226], [9.824, 9.257, 10.214], [3.776, 8.04, 10.368], [8.897, 4.242, 10.995], [2.064, 4.099, 7.78], [4.108, 9.325, 9.363], [0.466, 7.074, 16.966], [1.741, 9.798, 5.806], [7.126, 3.244, 13.475], [8.673, 8.107, 7.248], [3.147, 9.31, 8.004], [8.441, 5.754, 10.648], [5.589, 0.542, 12.143], [8.593, 8.844, 11.231], [3.262, 2.797, 5.741], [2.335, 5.307, 8.85], [7.438, 8.05, 10.415], [8.043, 10.304, 11.615], [7.058, 0.346, 12.778], [8.992, 7.876, 12.447], [0.245, 10.005, 6.34], [4.34, 1.623, 22.527], [5.371, 1.612, 18.877], [2.134, 5.444, 14.805], [1.899, 1.623, 22.588], [9.075, 9.402, 16.033], [3.048, 3.372, 22.162], [9.548, 6.872, 20.574], [3.628, 0.994, 14.4], [0.46, 5.121, 21.064], [9.589, 8.627, 22.524], [6.342, 6.394, 14.058], [5.36, 5.078, 19.021], [4.985, -0.156, 17.092], [5.545, 8.468, 18.874], [10.429, 0.344, 16.025], [9.588, 1.626, 22.526], [7.147, 1.624, 22.581], [3.047, -0.128, 22.161], [6.828, -0.126, 20.763], [0.427, 3.58, 16.793], [8.294, 3.374, 22.155], [4.197, 3.428, 18.472], [1.899, 8.62, 22.586], [0.462, 1.624, 21.058], [9.551, -0.12, 20.57], [1.176, 1.609, 16.968], [3.798, 0.065, 18.595], [10.94, 8.465, 18.922], [2.984, 4.993, 17.944], [7.466, -0.044, 16.489], [3.048, 6.871, 22.164], [5.221, 3.382, 16.852], [1.481, 5.341, 16.694], [5.71, 5.124, 21.054], [6.824, 3.374, 20.764], [8.295, 6.873, 22.156], [8.547, 5.414, 17.477], [6.316, 1.645, 16.901], [4.3, -0.126, 20.576], [8.455, 8.402, 17.723], [7.148, 5.125, 22.579], [4.341, 8.626, 22.533], [9.555, 6.872, 18.469], [4.299, 6.878, 20.577], [4.41, 6.702, 18.38], [8.297, -0.126, 22.153], [1.576, -0.127, 20.772], [0.463, 8.622, 21.057], [10.73, 5.19, 18.912], [9.503, 3.448, 18.376], [2.068, -0.449, 17.336], [5.71, 1.624, 21.055], [5.442, 1.53, 15.063], [2.846, 1.819, 18.29], [10.673, 1.863, 18.777], [1.574, 3.375, 20.776], [1.901, 5.122, 22.594], [4.344, 5.124, 22.53], [3.018, 8.498, 19.026], [7.149, 8.625, 22.582], [7.963, 2.538, 17.637], [2.909, 7.296, 16.879], [9.545, 3.38, 20.571], [4.297, 3.378, 20.574], [9.589, 5.123, 22.535], [7.594, 7.933, 15.474], [1.576, 6.868, 20.775], [6.337, 8.756, 17.024], [5.71, 8.625, 21.058], [7.536, 5.772, 15.716], [5.11, 8.523, 15.251], [6.826, 6.875, 20.765], [4.598, 4.19, 11.667], [10.25, 8.533, 14.564], [1.828, 8.418, 17.808], [0.991, 9.929, 14.52], [0.641, 6.524, 12.924], [5.631, 3.621, 13.09], [6.208, 8.128, 14.056], [5.866, 6.687, 16.962], [9.164, 6.096, 14.556], [6.726, 0.15, 8.379], [7.375, 3.9, 14.952], [7.191, 9.688, 13.893], [3.285, 8.097, 14.87], [6.535, 5.47, 12.411], [5.125, 3.514, 14.971], [2.784, 9.802, 14.508]]}, "run_times": ["melt and quench of 2 cells with the learned potential PET-MAD, 64 runs (160 atoms): 2,052 to 5,844 s each on 4 vCPUs (AMD EPYC, Intel Xeon).", "r²SCAN relaxation, 127 runs (160 atoms): 99 to 671 s each on 16 vCPUs (AMD EPYC, Intel Xeon).", "HSE06 single point, 4 runs (160 atoms): 463 to 882 s each on 16 vCPUs (AMD EPYC, Intel Xeon)."]}